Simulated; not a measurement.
{"material": "amorphous In₀.₈Hf₀.₂O₁.₆ on 4H-SiC", "family": "amorphous insulators on GaN and silicon carbide", "design": {"channel": "4H-SiC", "host": "In", "guest": "Hf", "share": 0.2, "nitrogen": 0}, "what": "band alignment of amorphous In₀.₈Hf₀.₂O₁.₆ on 4H-SiC(0001)", "method": "The line-up is the mean of 10 stacks in r²SCAN, and the insulator's edges are the median of 6 vibrating cells in dielectric-dependent PBE0. All were quenched with the learned potential PET-MAD. The channel's edges are HSE06's, with spin–orbit coupling. The code is our DFT code, but for the channel's lattice and spin–orbit shift and the permittivity, which are VASP's. The interfaces are abrupt, with no interlayer. A stack has a gap if r²SCAN gives it over 0.3 eV at its one k-point. The others are averaged in, and the barriers are unsound if they are the majority. The optical permittivity is from r²SCAN in VASP.", "check_against_measurements": {"summary": "Barriers for holes were compared with 18 photoemission values from three groups, mostly of simple oxides on GaN. A change of insulator within one group's values was 0.63 eV off, against 1.03 eV for predicting no change, but among the metal oxides alone it was hardly better than predicting no change. Barriers for electrons failed the same check (1.6 eV off, no better than no change), and oxynitrides, the interface's own dipole and the other properties are unchecked.", "properties": {"barrier for holes": {"bar": "missed, with an error in a change of 0.63 eV, where 0.5 was allowed and predicting no change gives 1.03", "least_change_taken_as_resolved": "0.65 eV"}}, "failed": {"barrier for electrons": "an error in a change of 1.63 eV, against a bar of 0.50 and 1.60 for predicting no change"}}, "known_limit": "Against 12 measured cases on GaN and SiC, ten of this method's conduction edges were within about 0.8 eV, as often high as low. MgO's was about 3 eV too low, and that of an oxide of Al and Ti 1.5 eV too high. So a change in the barrier for electrons between insulators was no better than predicting none.", "caveats": ["By our own rule, a cell is partly crystallised if its cations' strongest Bragg peak is over half a perfect crystal's. Glassy ones have 0.15 to 0.4 of it, and some lie between.", "The hybrid's gaps of these glasses can miss those of real films by about 2 eV either way. Silica's is 9.9 eV against a measured 8.9 (Afanas'ev and Stesmans, 2000), and MgO's barriers on GaN are 2.3 eV for holes and 0.1 for electrons, against a measured 1.2 and 2.8 (Supardan and colleagues, 2019)."], "percent_of_stacks_with_a_gap": 80.0, "channel_gap_ev": 3.137, "values": {"electron_barrier_ev": -2.116, "hole_barrier_ev": 2.167, "insulator_gap_ev": 3.188, "density_g_cm3": 7.111, "optical_permittivity": 4.251}, "standard_errors_of_sampling": {"electron_barrier_ev": 0.133, "hole_barrier_ev": 0.132, "insulator_gap_ev": 0.051, "density_g_cm3": 0.048, "optical_permittivity": 0.035}, "partly_crystallised_but_counted_with_the_rest": {"stacks": "0 of 10", "cells_of_the_glass": "0 of 6"}, "definitions": "The barrier for holes is the channel's valence edge less the insulator's, and that for electrons is the insulator's conduction edge less the channel's. By our own rule, the glass's valence edge passes over one filled level for every 20 anions, which in oxides usually puts it 0.2 to 0.7 eV under the highest, and with nitrogen can put it further. Its conduction edge passes over up to as many empty levels that are spread over fewer than ten atoms.", "run_times": ["r²SCAN and HSE06 on the channel's crystal in our DFT code (8 atoms): 8 s on 16 vCPUs (Intel Xeon).", "melt, quench and vibrations of the glass with PET-MAD, 6 runs (117 atoms): 931 to 2,139 s each on 4 vCPUs (AMD EPYC, Intel Xeon).", "r²SCAN relaxation of the glass in our DFT code, 6 runs (117 atoms): 132 to 347 s each on 16 vCPUs (AMD EPYC, Intel Xeon).", "levels of the glass in our DFT code, once with HSE06 and twice with dielectric-dependent PBE0, 6 runs (117 atoms): 385 to 1,039 s each on 16 vCPUs (AMD EPYC, Intel Xeon).", "melt and quench of the insulator on the channel with PET-MAD, 10 runs (284 atoms): 746 to 1,629 s each on 16 vCPUs (AMD EPYC, Intel Xeon).", "r²SCAN relaxation of the stack in our DFT code, 10 runs (380 atoms): 308 to 1,079 s each on 16 vCPUs (AMD EPYC, Intel Xeon)."]}